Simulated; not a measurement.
{"formula": "Cu2MnZr8(PO4)12", "space_group": "P-1", "property": "magnetic ground state among collinear orders", "method": {"name": "r²SCAN+U (U = 1.7 eV on Mn)", "program": "dft", "known_error": "On oxides and halides with a U in our tests, it told rightly whether a magnet has a net moment or is an antiferromagnet in 158 of 184, missed measured ordered moments by 0.3 μB on average, and gave an order to 10 of 11 that really have none. Its competing phases and elements may have used any of our builds. Put on one zero, their energies agreed within 0.13 meV per atom in nine of ten, but about one magnetic run in fifty ended in another state."}, "notes": ["The moments are spins alone, and a site's is that within a sphere whose radius is about 0.4 of its atom's shortest bond.", "r²SCAN binds monovalent Cu in oxides too weakly against divalent Cu and the metal, by about 0.1 eV for each Cu atom in our test against measurement. So it makes Cu₂O unstable against CuO and Cu, though the real one is stable.", "In our tests on oxides of divalent Mn or Ni, the gap in r²SCAN with a U was mostly too narrow, by up to 1.8 eV."], "caution": "Some of these results are doubtful; see the notes after them.", "values": {"magnetic_order": "ferromagnetic", "kind_of_order_is_decided_in_this_method": false, "net_moment_μB_per_formula_unit": 5.0, "magnetisation_T": 0.058, "site_moments_μB": {"Mn": 4.43}}, "structure": {"cell": {"a": 8.932, "b": 8.975, "c": 15.485, "alpha": 89.89, "beta": 106.75, "gamma": 120.16}, "sites": [["Cu", "2i", 0.44, 0.1653, 0.6652], ["Mn", "1a", 0, 0, 0], ["Zr", "2i", 0.1283, 0.8367, 0.4259], ["Zr", "2i", 0.1489, 0.3707, 0.93], ["Zr", "2i", 0.3618, 0.3968, 0.3176], ["Zr", "2i", 0.3616, 0.909, 0.8204], ["P", "2i", 0.0354, 0.5115, 0.267], ["P", "2i", 0.0338, 0.0234, 0.7751], ["P", "2i", 0.2436, 0.7763, 0.0178], ["P", "2i", 0.249, 0.2619, 0.516], ["P", "2i", 0.4515, 0.3569, 0.1226], ["P", "2i", 0.4605, 0.8716, 0.6212], ["O", "2i", -0.0064, 0.8738, 0.2995], ["O", "2i", 0.0006, 0.3954, 0.8136], ["O", "2i", 0.052, 0.1055, 0.8693], ["O", "2i", 0.0605, 0.6084, 0.3552], ["O", "2i", 0.0798, 0.7916, 0.0222], ["O", "2i", 0.0997, 0.2808, 0.5331], ["O", "2i", 0.1298, 0.1647, 0.2478], ["O", "2i", 0.129, 0.6749, 0.7527], ["O", "2i", 0.1852, 0.5831, 1.0002], ["O", "2i", 0.1898, 0.0709, 0.495], ["O", "2i", 0.2109, 0.5135, 0.275], ["O", "2i", 0.2118, 0.0275, 0.786], ["O", "2i", 0.2653, 0.273, 0.0426], ["O", "2i", 0.2847, 0.8006, 0.5403], ["O", "2i", 0.3011, 0.8654, 0.9396], ["O", "2i", 0.3077, 0.3582, 0.4397], ["O", "2i", 0.3722, 0.9856, 0.3984], ["O", "2i", 0.3936, 0.5025, 0.909], ["O", "2i", 0.3991, 0.8613, 0.1088], ["O", "2i", 0.4175, 0.3441, 0.6082], ["O", "2i", 0.4403, 0.4454, 0.2022], ["O", "2i", 0.4395, 0.9627, 0.7004], ["O", "2i", 0.4882, 0.2122, 0.1482], ["O", "2i", 0.4863, 0.7227, 0.6524]], "relaxed_in": "r²SCAN+U (U = 1.7 eV on Mn)", "starting_structure": "a calculated one from the Materials Project"}, "ground_state": {"method": "r²SCAN+U", "program": "dft", "energy_above_hull_meV_per_atom": 12}, "notes_on_the_results": {"notes": ["The magnetic order is undecided, since the lowest states are too close to rank with confidence. One of them has opposed spins and no net moment, and the values are for another. The spins lie 8.9 Å or more apart and hardly couple, so they would be paramagnetic at all but the lowest temperatures.", "This is the lowest state found from eight collinear starts. With the full k-points, and relaxed only where that promised a gain, the best other state, in which the share of Mn–Mn pairs that are opposed is half at 8.93 Å and all at 15.49 Å, lies within 0.1 meV per Mn of it."]}}